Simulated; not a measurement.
{"molecule": "MoCp2(OMe)", "what": "The cross section and rate for the ionisation of bis(cyclopentadienyl)(methoxo)molybdenum by electrons, with its polarisability, in the gas", "formula": "C11H13MoO", "ligands": {"Cp": "cyclopentadienyl", "OMe": "methoxo"}, "about": "Each species is calculated as one molecule in vacuum, in its lowest form found. Molecules are chosen to fill series, and some have never been made.", "series": ["The ions of MoCp2X, in the gas", "The ions of MoCpₙ(OMe), in the gas", "The ions of MoCp₃₋ₙ(OMe)ₙ, in the gas", "The ions of MoCp2(OMe)ₙ, in the gas"], "method": {"structure": "The lowest form found of the neutral, a doublet, from starts that the learned potential OrbMol-v2 proposed. It was relaxed in ωB97X-D3(BJ), in PySCF.", "cross_section": "The binary-encounter-Bethe (BEB) model of Kim and Rudd (Phys. Rev. A 50, 3954), a formula with no fitted constant, on the binding and kinetic energies of Hartree–Fock orbitals from PySCF 2.15.1. Those are in def2-TZVP. The level with the largest share (98%) of the orbital that ωB97X-D3(BJ)'s ion lacks is moved to ωB97M-V's vertical ionisation energy, as is any that lies above that, and the others keep Hartree–Fock's energies, which are often too deep. The rates depend strongly on those levels, so they're rougher than the peak. It's the total over all the ions that a collision gives, but leaves out excitation followed by autoionisation. Orbitals of like energies are listed together. Atoms beyond Ne have that basis uncontracted, and SBKJC core potentials, after Huo and Kim (Chem. Phys. Lett. 319, 576). Ionisation from those cores is left out.", "on_G₀W₀'s_levels": "The same sum, on ωB97X-D3(BJ)'s orbitals in that basis, with their binding energies from PySCF's G₀W₀ (density-fitted, by analytic continuation), and with no level moved. Each estimates a band of the photoelectron spectrum, without spin–orbit coupling, though beyond about 20 eV a real band often breaks up into satellites. Levels that DFT puts deeper than 40 eV only keep DFT's energies, and are marked so. A level's make-up is Löwdin's, in the free atoms' orbitals. Each spin has levels of its own, which only roughly stand for the ion's multiplets.", "dipole_and_polarisability": "ωB97M-V without its VV10 term, in PySCF, with all electrons in x2c-TZVPPall and diffuse functions. The polarisability is the electronic part alone, from the dipole in small static fields."}, "checks_against_measurements": ["On 1 measured peak cross section of a transition metal's compound, BEB on Hartree–Fock's levels is off by 0.30 Å² (2.0%), but that is too few to judge. BEB on G₀W₀'s levels is off by 9.7%.", "The rates, and the cross sections away from the peak, aren't checked.", "On 23 measured first photoelectron bands of transition metals' compounds (mostly closed shells), G₀W₀ is off by a mean of 0.25 eV (2.6%) and at most 0.7 eV, which passes the limit of 5% that was set beforehand. Their deeper levels aren't checked.", "On 16 measured polarisabilities (of hydrides, halides, three metallocenes and OsO4), ωB97M-V is off by a mean of 0.31 Å³ (3.6%), which passes the limit of 6% that was set beforehand, as do its trends. It had no case like this one, so this counts as unchecked."], "vertical_ionisation_energy_eV": {"ωB97M-V": 6.14, "PBE0-D3(BJ)": 6.0, "r²SCAN-D4": 5.99, "B2GP-PLYP-D3(BJ)": 6.08}, "Hartree–Fock_orbitals_[binding_eV,kinetic_eV,electrons]": [[7.5, 46.8, 1, "moved to the ionisation energy"], [7.8, 47.0, 1], [8.3, 46.4, 1], [8.7, 43.9, 2], [9.2, 30.2, 1], [9.6, 35.3, 1], [9.9, 33.4, 2], [10.3, 33.1, 1], [10.5, 39.3, 1], [10.9, 49.1, 1], [11.3, 43.3, 2], [11.3, 48.6, 1], [13.7, 29.5, 2], [14.5, 37.2, 7], [14.7, 40.6, 2], [14.9, 38.9, 1], [15.3, 33.9, 7], [15.5, 33.2, 3], [16.0, 33.7, 4], [19.5, 26.4, 3], [19.7, 25.8, 1], [20.3, 35.9, 6], [20.7, 34.9, 2], [23.5, 42.1, 2], [26.5, 41.3, 8], [32.1, 39.3, 4], [34.2, 69.2, 2], [48.9, 50.0, 2], [50.4, 49.4, 2], [51.4, 49.4, 2], [81.5, 32.8, 2], [305.9, 435.9, 22], [557.1, 794.4, 2]], "BEB_cross_section_Å²": {"8 eV": 0.32, "10 eV": 1.24, "12 eV": 3.0, "15 eV": 5.86, "20 eV": 12.0, "30 eV": 21.4, "50 eV": 29.3, "70 eV": 31.1, "100 eV": 30.4, "200 eV": 24.3, "500 eV": 14.3, "1000 eV": 8.72}, "its_peak": {"eV": 75, "Å²": 31.2}, "BEB_rate_coefficient_for_Maxwellian_electrons_m³_per_s": {"kT = 2 eV": {"value": 1.7e-15, "with_the_methods'_highest_and_lowest_ionisation_energies": [1.7e-15, 1.8e-15]}, "kT = 3 eV": {"value": 9.7e-15, "with_the_methods'_highest_and_lowest_ionisation_energies": [9.7e-15, 9.9e-15]}, "kT = 5 eV": {"value": 4.9e-14, "with_the_methods'_highest_and_lowest_ionisation_energies": [4.9e-14, 5e-14]}, "kT = 10 eV": {"value": 2.3e-13, "with_the_methods'_highest_and_lowest_ionisation_energies": [2.3e-13, 2.3e-13]}}, "on_G₀W₀'s_levels": {"G₀W₀_levels_[binding_eV,kinetic_eV,electrons,make-up]": [[6.0, 45.7, 1, "77% Mo 4d"], [6.1, 50.9, 1, "58% Mo 4d, 30% C 2p"], [6.4, 46.5, 1, "79% Mo 4d"], [8.0, 52.2, 2, "50% O 2p, 38% C 2p"], [9.0, 36.2, 2, "77% C 2p"], [9.1, 44.3, 1, "47% C 2p, 35% O 2p"], [9.4, 40.0, 1, "58% C 2p, 22% Mo 4d"], [9.6, 35.6, 1, "71% C 2p, 25% Mo 4d"], [9.8, 35.7, 1, "71% C 2p, 26% Mo 4d"], [9.8, 40.2, 1, "55% C 2p, 20% O 2p"], [10.1, 41.5, 2, "46% C 2p, 24% O 2p"], [10.3, 40.4, 1, "46% C 2p, 21% O 2p"], [12.5, 31.5, 2, "88% C 2p"], [13.1, 37.5, 8, "76% C 2p"], [13.5, 44.0, 2, "50% C 2p, 26% O 2p"], [13.9, 34.4, 6, "65% C 2p, 23% H 1s"], [13.9, 38.4, 1, "54% C 2p, 20% H 1s"], [14.0, 33.1, 3, "67% C 2p, 23% H 1s"], [14.4, 32.4, 4, "60% C 2p"], [17.6, 26.9, 4, "54% C 2p, 29% H 1s"], [18.0, 36.7, 6, "49% C 2p, 25% C 2s"], [18.3, 35.6, 2, "47% C 2p, 25% C 2s"], [20.8, 44.1, 2, "35% C 2s, 33% H 1s"], [22.6, 42.1, 8, "54% C 2s, 29% C 2p"], [26.9, 40.2, 4, "61% C 2s, 24% C 2p"], [28.7, 68.8, 2, "61% O 2s"], [43.6, 50.3, 1, "98% Mo 4p", "DFT's"], [44.7, 49.6, 3, "96% Mo 4p", "DFT's"], [45.5, 49.4, 2, "96% Mo 4p", "DFT's"], [71.9, 33.1, 2, "95% Mo 4s", "DFT's"], [280.0, 435.4, 22, "99% C 1s", "DFT's"], [521.3, 793.8, 2, "100% O 1s", "DFT's"]], "BEB_cross_section_Å²": {"8 eV": 0.845, "10 eV": 2.32, "12 eV": 4.62, "15 eV": 8.71, "20 eV": 16.3, "30 eV": 27.1, "50 eV": 35.4, "70 eV": 37.0, "100 eV": 35.7, "200 eV": 28.1, "500 eV": 16.4, "1000 eV": 9.93}, "its_peak": {"eV": 70, "Å²": 37.0}, "BEB_rate_coefficient_for_Maxwellian_electrons_m³_per_s": {"kT = 2 eV": 3e-15, "kT = 3 eV": 1.5e-14, "kT = 5 eV": 6.9e-14, "kT = 10 eV": 2.9e-13}, "agreement": "Its first level, at 6.03 eV, is 2% below ωB97M-V's vertical ionisation energy. Its peak is 19% above that on Hartree–Fock's levels, and its rate at kT = 3 eV is 54% above theirs."}, "in_ωB97M-V": {"dipole_moment_D": 1.98, "mean_polarisability_Å³": 23.2}, "atoms_in_ωB97X-D3(BJ)_Å": "Mo 0.000 0.000 0.000; C -0.253 2.162 0.592; C -1.036 1.965 -0.598; C -2.071 1.064 -0.240; C -1.939 0.694 1.124; C -0.803 1.371 1.647; H 0.595 2.837 0.682; H -0.914 2.472 -1.553; H -2.804 0.646 -0.927; H -2.569 -0.016 1.658; H -0.446 1.326 2.675; C 1.897 -0.399 1.217; C 2.174 0.566 0.201; C 2.025 -0.053 -1.087; C 1.676 -1.404 -0.833; C 1.593 -1.627 0.565; H 1.949 -0.240 2.293; H 2.489 1.593 0.372; H 2.227 0.397 -2.057; H 1.420 -2.140 -1.594; H 1.304 -2.559 1.049; C -1.217 -1.265 -2.433; O -1.033 -1.316 -1.053; H -0.259 -1.307 -2.992; H -1.834 -2.123 -2.762; H -1.732 -0.337 -2.759", "run_times": ["ωB97X-D3(BJ) relaxations of a neutral species, with its vibrations, and its single points in four functionals and with spin–orbit coupling, and its ions at that structure, its Hartree–Fock orbitals and its dipole in small fields, in PySCF (26 atoms): 4,953 s on 16 vCPUs (Intel Xeon).", "ωB97X-D3(BJ) single points of a neutral and its cation, with the neutral's Hartree–Fock orbitals and G0W0 levels, in PySCF (26 atoms): 1,193 s on 16 vCPUs (AMD EPYC)."]}